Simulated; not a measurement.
{"formula": "C5H5N9", "space_group": "P-1", "property": "Bader charges", "method": {"name": "r²SCAN+rVV10, with Bader's analysis of the density", "program": "our DFT code", "known_error": "In our tests on over 100 crystals, our DFT code's and VASP's mean charges of an element differed by 0.01 e in the median, and by about 0.3 e at most, in perchlorates, where our DFT code's match a calculation with all the electrons."}, "notes": ["Sites are numbered by element in the order of the structure's list, and are given only where an element's atoms differ by 0.05 e or more.", "A Bader charge is not an oxidation state: in a salt it's usually smaller, and in an alloy it also counts how the atoms share the space.", "Our own script averages the atoms' charges, and gives any maximum of the density on a bond between two like atoms of a non-metal or metalloid to those atoms.", "The remaining notes are on the crystal's structure and ground state.", "In a crystal of molecules, the gap in r²SCAN+rVV10 was typically 35 to 45% narrower than by G₀W₀ in our tests."], "caution": "The crystal's structure or ground state is in some doubt; see the notes after the results.", "values": {"mean_charges_e": {"C": 0.53, "H": 0.23, "N": -0.43}, "charges_of_unlike_sites_e": {"C1": 0.64, "C2": 0.97, "C3": 0.07, "C4": -0.01, "C5": 1.0, "H1": 0.49, "H2": 0.51, "H3": 0.05, "H4": 0.05, "H5": 0.06, "N1": -0.13, "N2": 0.15, "N3": -0.48, "N4": -1.31, "N5": -0.15, "N6": -0.07, "N7": -0.7, "N8": -0.45, "N9": -0.68}, "mean_basin_volumes_Å3": {"C": 8.3, "H": 4.8, "N": 13.3}}, "structure": {"cell": {"a": 6.595, "b": 7.497, "c": 9.767, "alpha": 74.92, "beta": 117.09, "gamma": 119.49}, "sites": [["C", "2i", 0.0177, 0.0935, 0.1768], ["C", "2i", 0.0748, 0.7584, 0.8547], ["C", "2i", 0.2781, 0.1597, 0.262], ["C", "2i", 0.392, 0.0147, 0.2992], ["C", "2i", 0.4205, 0.3633, 0.3098], ["H", "2i", 0.0801, 0.2012, 0.8565], ["H", "2i", 0.3306, 0.1314, 0.9361], ["H", "2i", 0.3097, 0.8807, 0.3679], ["H", "2i", 0.3548, 0.9566, 0.1944], ["H", "2i", 0.4044, 0.9128, 0.6374], ["N", "2i", 0.0395, 0.4558, 0.8435], ["N", "2i", 0.0704, 0.2334, 0.519], ["N", "2i", 0.0895, 0.431, 0.2005], ["N", "2i", 0.1429, 0.0943, 0.8753], ["N", "2i", 0.2006, 0.3927, 0.5633], ["N", "2i", 0.2732, 0.5755, 0.9233], ["N", "2i", 0.3033, 0.7617, 0.9333], ["N", "2i", 0.3189, 0.5716, 0.6034], ["N", "2i", 0.3364, 0.5029, 0.2835]], "relaxed_in": "r²SCAN+rVV10", "starting_structure": "a measured one from the Crystallography Open Database"}, "ground_state": {"method": "r²SCAN+rVV10", "program": "our DFT code", "energy_above_hull_meV_per_atom": 358, "magnetic_order": "none"}, "notes_on_the_results": {"notes": ["The remaining notes are on the crystal's structure and ground state.", "The crystal's relaxation moved far from the starting structure.", "Its volume ends 7% smaller and its cell's a ends 15% longer than in the measured structure from which it began. The calculation leaves out thermal and zero-point expansion."]}, "run_times": {"this_property": ["Our DFT code, r²SCAN+rVV10 single point with Bader charges (38 atoms, 120 k-points): 36 s on 16 vCPUs (Intel Xeon)."]}}